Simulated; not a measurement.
{"formula": "AgZn2AlSe4", "space_group": "I-42m", "property": "point defect", "of": {"defect": "N on Se's site"}, "method": {"name": "DD-RSH-CAM supercell at one k-point, with the atoms held where r²SCAN left them after a search in PBEsol, and corrected for its size", "program": "VASP 6.6.1, with our DFT code for the band gap and the permittivities, and pydefect 0.10.1 for the correction", "known_error": "Four deep acceptors' levels were 0.4 to 1.2 eV deeper than measured."}, "notes": ["Charges from +1 to −1 were calculated, in a supercell of 48 atoms whose images lie 10.8 Å apart. There, at one mean-value k-point, away from Γ, VASP relaxed ten defect structures with PBEsol, and then, with r²SCAN, the best at each charge that the defect held. A relaxation stops, often at its first step in the second functional, once it is predicted to gain under 4 meV more in the first or 8 meV in the second, and that gain is counted. One that runs out of steps may have up to 50 meV left. The size correction (after Kumagai and Oba) uses a static permittivity of 9.0 to 9.3 by axis.", "Only the nearest neighbours are listed, so longer bonds may be left out.", "The remaining notes are on the crystal's structure and ground state.", "r²SCAN puts Cu's and Ag's filled d levels too high, so such a compound's gap is typically 0.6 to 1.1 eV too narrow, and can close."], "caution": "Some of these results are doubtful; see the notes after them.", "values": {"host_band_gap_eV": 2.84, "stable_charges": [1, -1], "further_charges_may_be_stable": true, "transition_levels": [{"charges": "+1/-1", "above_valence_band_eV": 0.47, "below_conduction_band_eV": 2.36}]}, "structure": {"cell": {"a": 5.813, "c": 11.202}, "sites": [["Ag", "2a", 0, 0, 0], ["Zn", "4d", 0, 0.5, 0.25], ["Al", "2b", 0, 0, 0.5], ["Se", "8i", 0.2328, 0.2328, 0.3714]], "relaxed_in": "r²SCAN", "starting_structure": "a calculated one, made by putting other elements into a structure from the Materials Project or the Crystallography Open Database and relaxing it with the learned potential PET-OMat"}, "ground_state": {"method": "r²SCAN", "program": "our DFT code", "energy_above_hull_meV_per_atom": 10, "magnetic_order": "none"}, "notes_on_the_results": {"notes": ["VASP then ran DD-RSH-CAM on three of the defect's structures and on the perfect cell, with the atoms held. Those are the states that were stable in r²SCAN or might become so, and the hybrid hasn't tested any other charge. The valence-band top is the perfect cell's highest level, moved by r²SCAN's step from its k-point to the true top, and the gap of 2.8 eV is DD-RSH-CAM's by our DFT code. DD-RSH-CAM's share of exact exchange falls from 100% at short range to 16% at long range, which is the inverse of the crystal's electronic permittivity, and is half way between at 0.4 Å.", "As the Fermi level rises through the gap, the defect's charge goes from +1 to −1. (+1/−1) lies 0.47 eV above the valence-band top and 2.36 eV below the conduction-band bottom. It takes more than one electron at once, but there the charge 0 lies 0.01 eV higher, so near that a negative U isn't shown.", "Counting from the valence-band top, the study from r²SCAN's energies, in HSE06's gap of 2.2 eV, has (0/−1) at 0.37 eV. That puts (0/−1) 1.84 eV below HSE06's conduction-band bottom. That study's energy at a charge of 0 isn't plain r²SCAN's, whose self-interaction tends to spread a carrier. The trapped hole's energy is taken from its orbital, as calculated in the same structure without that carrier.", "At a charge of −1, it has 1 Al at 1.82 Å, 2 Zn at 1.96 Å and 1 Ag at 2.27 Å, where Se had 1 Al at 2.40 Å, 2 Zn at 2.47 Å and 1 Ag at 2.63 Å. At a charge of +1, it has 1 Al at 1.90 Å, 1 Se at 2.03 Å and 2 Zn at 2.09 Å, where Se had 1 Al at 2.40 Å, 2 Zn at 2.47 Å and 1 Ag at 2.63 Å (of which 1 Ag is now 4.09 Å away), and lies 1.0 Å off the site, and one Se atom has moved 0.9 Å towards the defect's site.", "With self-interaction taken out, the study in r²SCAN traps a hole 0.37 eV from the valence-band top, at a charge of 0. Methods can differ by half an eV or more on such a carrier, even on one structure.", "No starting structure put a second hole into the first one's distortion, so a state with two may lie lower than any here, which would deepen its level or add one."]}, "run_times": {"this_property": ["Our DFT code, r²SCAN DFPT permittivity and Born charges with their ground state (8 atoms, 75 k-points, 7×7×7 k-mesh for the density and further k-points of its own for the field's response): 2.0 min on 4 vCPUs (AMD EPYC).", "Our DFT code, RPA@r²SCAN dielectric matrix at one q-point with its ground state (8 atoms, 4 k-points, 789 empty bands, 150 eV screening cutoff): 9 s on 16 vCPUs (AMD EPYC).", "Our DFT code, DD-RSH-CAM single point (8 atoms, 75 k-points): 40 s on 16 vCPUs (AMD EPYC).", "Our DFT code, DD-RSH-CAM's screened stand-in single point with band energies (8 atoms, 75 k-points, bands at 3 k-points): 47 s on 16 vCPUs (AMD EPYC).", "Our DFT code, r²SCAN single point (8 atoms, 75 k-points): 8 s on 4 vCPUs (Intel Xeon Platinum 8488C).", "Our DFT code, HSE06 single point with band energies (8 atoms, 75 k-points, bands at 3 k-points): 44 s on 16 vCPUs (Intel Xeon).", "Our DFT code, r²SCAN single point with band energies (8 atoms, 5×5×5 k-mesh, bands at 4 k-points): 10 s on 4 vCPUs (Intel Xeon).", "Our DFT code, r²SCAN DFPT Γ-point phonons, permittivity and Born charges with their ground state (8 atoms, 75 k-points, 7×7×7 k-mesh for the density and further k-points of its own for the field's response): 45 s on 16 vCPUs (AMD EPYC).", "pydefect, finite-size charge corrections, 15 runs: 2 s each on 4 vCPUs (AMD EPYC), summing to 30 s.", "Its runs, timed or not, include those on the perfect crystal, and the semilocal search for the defect's structures."]}}